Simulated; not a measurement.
{"formula": "GaAl3N4", "space_group": "Cm", "property": "point defect", "of": {"defect": "interstitial Al"}, "method": {"name": "HSE06 supercell at one k-point, with the atoms held where r²SCAN left them after a search in PBEsol, and corrected for its size", "program": "VASP 6.6.1, with our DFT code for the band gap and the permittivities, and pydefect 0.10.1 for the correction", "known_error": "This sort of defect wasn't checked systematically, but donors' levels deeper than 0.1 eV were 0.3 eV from measured ones on average, and anion vacancies' 0.5 eV."}, "notes": ["Charges from +3 to −3 were calculated, in a supercell of 64 atoms whose images lie 9.7 Å apart. There, at one mean-value k-point, away from Γ, VASP relaxed 14 defect structures with PBEsol, and then, with r²SCAN, the best at each charge that the defect held. A relaxation stops, often at its first step in the second functional, once it is predicted to gain under 4 meV more in the first or 8 meV in the second, and that gain is counted. One that runs out of steps may have up to 50 meV left. The size correction (after Kumagai and Oba) uses a static permittivity of 8.1 to 9.4 by axis.", "VASP then ran HSE06 on six of the defect's structures and on the perfect cell, with the atoms held. Those are the states that were stable in r²SCAN or might become so, and the hybrid hasn't tested any other charge. The valence-band top is the perfect cell's highest level, moved by r²SCAN's step from its k-point to the true top, and the gap of 4.9 eV is HSE06's by our DFT code.", "Each charge's spin was chosen in PBEsol, at a k-point that splits degenerate levels, so a higher one may be the true one. Only its likeliest places were calculated, so a lower one may have been missed. Only the nearest neighbours are listed, so longer bonds may be left out.", "The remaining notes are on the crystal's structure and ground state.", "The gap in r²SCAN is typically 20 to 30% too narrow, by our tests."], "caution": "Some of these results are doubtful; see the notes after them.", "structure": {"cell": {"a": 11.437, "b": 3.125, "c": 5.41, "beta": 118.23}, "sites": [["Ga", "2a", 0, 0, 0], ["Al", "2a", 0.2479, 0, 0.5825], ["Al", "2a", 0.4992, 0, 0.4999], ["Al", "2a", 0.7503, 0, 0.0836], ["N", "2a", 0.1937, 0, 0.1936], ["N", "2a", 0.4357, 0, 0.7633], ["N", "2a", 0.6886, 0, 0.6899], ["N", "2a", 0.9389, 0, 0.2791]], "relaxed_in": "r²SCAN", "starting_structure": "an ordered model of a disordered alloy, made by putting other elements into a structure from the Materials Project or the Crystallography Open Database and relaxing it with the learned potential PET-OMat"}, "values": {"host_band_gap_eV": 4.89, "stable_charges": [3, 1, 0, -1], "transition_levels": [{"charges": "+3/+1", "above_valence_band_eV": 3.48, "below_conduction_band_eV": 1.41}, {"charges": "+1/0", "above_valence_band_eV": 4.24, "below_conduction_band_eV": 0.65}, {"charges": "0/-1", "above_valence_band_eV": 4.64, "below_conduction_band_eV": 0.25}]}, "ground_state": {"method": "r²SCAN", "program": "our DFT code", "energy_above_hull_meV_per_atom": 5, "magnetic_order": "none"}, "notes_on_the_results": {"notes": ["As the Fermi level rises through the gap, the defect's charge goes from +3 to +1, then 0, then −1. (+3/+1) lies 3.48 eV above the valence-band top and 1.41 eV below the conduction-band bottom. It takes more than one electron at once (negative U), and there the charge +2 lies 0.14 eV higher. (+1/0) lies 4.24 eV above the valence-band top and 0.65 eV below the conduction-band bottom. (0/−1) lies 4.64 eV above the valence-band top and 0.25 eV below the conduction-band bottom.", "Counting from the valence-band top, the study from r²SCAN's energies, in the same gap, has (+3/+1) at 3.51 eV; (+1/0) at 4.17 eV; (0/−1) at 4.72 eV.", "At a charge of +3, it has 6 N at 1.90 to 2.26 Å and 2 Al at 2.31 Å. At a charge of +1, it has 3 N at 1.85 Å. At a charge of 0, with one unpaired electron and 49% of the atoms' spin on one Al, one Ga and one N, it has 3 N at 1.87 to 2.06 Å and 1 Ga at 2.19 Å, and one Ga atom has moved 0.7 Å away from it. At a charge of −1, it has 3 N at 1.95 to 2.18 Å, 2 Ga at 2.23 to 2.28 Å and 1 Al at 2.34 Å, and one N atom has moved 0.8 Å off its site.", "HSE06 often makes so wide a gap too narrow, by a few tenths of an eV or, in the widest, by over 2 eV, so levels may lie further from one edge or both than is given, and one just inside the true gap may be missed.", "Another form of this crystal is 3 meV per atom lower, so this one may be unstable to a distortion that this supercell can't hold."]}, "run_times": {"this_property": ["Our DFT code, r²SCAN single point (8 atoms, 120 k-points): 4 s on 4 vCPUs (Intel Xeon 6975P-C).", "Our DFT code, HSE06 single point (8 atoms, 72 k-points): 10 s on 16 vCPUs (AMD EPYC).", "Our DFT code, r²SCAN single point with band energies (8 atoms, 243 k-points, bands at 4 k-points): 7 s on 4 vCPUs (AMD EPYC 9R45).", "Our DFT code, r²SCAN DFPT Γ-point phonons, permittivity and Born charges with their ground state (8 atoms, 120 k-points, further k-points of its own for the field's response): 43 s on 4 vCPUs (Intel Xeon Platinum 8488C).", "pydefect, finite-size charge corrections, 23 runs: 2 to 4 s each on 4 vCPUs, summing to 52 s.", "Its runs, timed or not, include those on the perfect crystal, and the semilocal search for the defect's structures."]}}